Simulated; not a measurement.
{"formula": "Ba5V2O4S8", "space_group": "Cmce", "property": "band gap", "method": {"name": "HSE06, without phonons or spin–orbit coupling, but for the values that name the coupling", "program": "dft", "known_error": "In our tests on 25 oxides of early transition metals to which it gave 2 to 4 eV, HSE06 missed the measured gap, mostly an edge of absorption, by 0.4 eV on average, and was usually too wide."}, "notes": ["Coordinates of k are in the reciprocal axes of the conventional cell."], "structure": {"cell": {"a": 9.867, "b": 18.455, "c": 10.089}, "sites": [["Ba", "4a", 0, 0, 0], ["Ba", "8e", 0.25, 0.195, 0.25], ["Ba", "8f", 0, 0.108, 0.5861], ["V", "8f", 0, 0.2148, 0.974], ["O", "8f", 0, 0.2072, 0.3907], ["O", "8f", 0, 0.2407, 0.1326], ["S", "16g", 0.1073, 0.0392, 0.3007], ["S", "16g", 0.1796, 0.1506, 0.9291]], "relaxed_in": "r²SCAN", "starting_structure": "a calculated one from the Open Quantum Materials Database"}, "values": {"band_gap_eV": 2.13, "gap_type": "indirect, but nearly direct", "valence_top_at": "zone-boundary point k = (0.5, 0.5, 0.5)", "conduction_bottom_at": "zone-boundary point k = (0, 1, 0)", "least_direct_gap_eV": 2.15, "least_direct_gap_at": "zone-boundary point k = (0, 1, 0)", "band_gap_with_spin_orbit_eV": 2.13}, "ground_state": {"method": "r²SCAN", "program": "dft", "energy_above_hull_meV_per_atom": 0, "band_gap_eV": 1.39, "magnetic_order": "none"}, "notes_on_the_results": {"notes": ["Spin–orbit coupling doesn't change the gap in r²SCAN on this structure, and so is taken not to change HSE06's."]}, "run_times": {"this_property": ["HSE06 single point with band energies (38 atoms, 8 k-points, bands at 4 k-points): 46 s on 32 vCPUs (AMD EPYC).", "r²SCAN+SOC single point with band energies (38 atoms, 3×3×3 k-mesh, with a search for the band edges over many further k-points): 53 s on 16 vCPUs (AMD EPYC).", "Together these used 39 vCPU-minutes.", "Of these, the runs added for a study of the band edges with spin–orbit coupling (methods run: r²SCAN+SOC) used 14 vCPU-minutes.", "A calculation may also rest on runs that weren't added for it."]}}